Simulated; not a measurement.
{"formula": "LaPt2Ge2", "space_group": "P4/nmm", "property": "optical response and colour of a metal", "method": {"name": "r²SCAN", "program": "dft", "known_error": "In our tests on 21 metals, its reflectance near 633 nm missed the measured one by 4 percentage points in the median, but by 19 to 28 in copper, TiN and AuAl₂, and in an earlier test by 38 in VN."}, "notes": ["The spectrum is that of independent particles, without local fields or spin–orbit coupling. The free electrons' damping isn't calculated, but taken as 0.1 eV. The transitions between bands are smeared by 0.1 eV, and their lifetimes, which would smooth peaks and dips, are left out.", "A reflectance is a flat surface's at normal incidence, and the colour is that of its mirror reflection in daylight. They and ε are means over polarisations. The film is free-standing and has that mean ε, and the sunlight is AM1.5G. The sphere is far smaller than the wavelength, and a value for a range is a mean over photon energy. The dip is the lowest clear local minimum from 390 to 750 nm, and its place is only rough.", "r²SCAN misplaces the f levels of La, so the transitions from or to them are unreliable.", "The lowest plasmon is taken as the first energy at which ε₁ rises through zero with an ε₂ under 2, or under 5 if that zero is sharp. The strongest peak of energy loss can lie far higher. Over 8 eV ε₁ often grazes zero, so the plasmon can be many eV wide, and another zero could have counted. Its energy hasn't been tested against measurement.", "The remaining notes are on the crystal's structure and ground state.", "A real form can lie above another if it is made at high pressure or temperature. DFT can also misrank two forms, as r²SCAN puts rutile above anatase, and hcp Co above bcc."], "caution": "The crystal's structure or ground state is in some doubt; see the notes after the results.", "structure": {"origin_choice": 2, "cell": {"a": 4.424, "c": 9.946}, "sites": [["La", "2c", 0.25, 0.25, 0.2547], ["Pt", "2a", 0.75, 0.25, 0], ["Pt", "2c", 0.25, 0.25, 0.6208], ["Ge", "2b", 0.75, 0.25, 0.5], ["Ge", "2c", 0.25, 0.25, 0.8719]], "relaxed_in": "r²SCAN", "starting_structure": "a calculated one from the Materials Project"}, "values": {"unscreened_plasma_energy_of_free_electrons_eV": 4.49, "least_unscreened_plasma_energy_over_polarisations_eV": 2.21, "polarisation_of_plasmon_and_onset": "across c", "lowest_plasmon_eV": 13.55, "interband_onset_eV": null, "reflectance_percent": {"450 nm": 43, "550 nm": 41, "633 nm": 53, "650 nm": 54}, "permittivity_at_633_nm": {"ε1": -3.4, "ε2": 13}, "dip_in_reflectance": {"wavelength_nm": 530, "reflectance_percent": 40}, "interband_ε2": {"0.5 eV": 58, "0.75 eV": 45, "1 eV": 28, "1.25 eV": 24, "1.5 eV": 18, "2 eV": 12, "3 eV": 8.1, "5 eV": 8.5}, "plasmonic_quality_−ε1/ε2_at_633_nm": 0.26, "colour_CIELAB": {"L*": 72, "a*": 8, "b*": 2, "C*": 8}, "sunlight_absorbed_by_an_opaque_piece_percent": 43, "daylight_through_a_10_nm_film_percent": 39, "width_of_hyperbolic_range_eV": 0.0, "absorption_of_a_small_sphere_in_water_um2_per_um3": {"400 to 700 nm": 21, "700 to 1350 nm": 6.7}, "mean_interband_ε2_from_800_to_2500_nm": 33}, "ground_state": {"method": "r²SCAN", "program": "dft", "energy_above_hull_meV_per_atom": 12, "magnetic_order": "none"}, "notes_on_the_results": {"notes": ["The free electrons' plasma energy is 4.49 eV (5.3 across c and 2.2 along c). The plasmon is given for light polarised across c, where the crystal conducts best. That polarisation's ε₁ first rises through zero at 2.21 eV, but with an ε₂ of 10 that is too damped to count as a plasmon. The lowest zero that is sharp, or has little loss, is the plasmon at 13.55 eV.", "Up to 8 eV, the mean ε₂ of the transitions between bands has a local peak of 11 at 4.0 eV. For light polarised across c, the ε₂ of the transitions between bands is already over 1 at 0.3 eV, the lowest energy that is looked at, so no onset is given. A clear window, in which it stays under 1 just above the plasmon, is looked for only where the plasmon lies under 5 eV.", "At 633 nm, depending on the polarisation, it reflects 51% across c and 56% along c, a contrast of 5 points.", "Between 0.5 and 5 eV, a small sphere of it in water absorbs with its most prominent peak at 2.20 eV, where its cross-section for each volume is 23 μm² per μm³ and ε is −1.5 + 8.2i for the polarisation that absorbs most. By 5 eV that cross-section has risen further, to 49. The sphere's plasmon needs ε₁ near −3.5 and a small ε₂.", "From 5.46 eV to 6.48 eV, ε₁ is negative for one polarisation and positive for another, and that is the widest of several such stretches. But to count as hyperbolic it has to be larger in size than ε₂ in both, and no such range is 0.05 eV wide. Within that stretch it comes nearest at 6.14 eV, where ε is 1.6 + 8.8i across c and −1.3 + 7.3i along c.", "The remaining notes are on the crystal's structure and ground state.", "The crystal lies 12 meV per atom above another structure of this formula, one from the Materials Project in space group P2_1/c."]}, "run_times": {"this_property": ["r²SCAN single point with independent-particle optics (10 atoms, 294 k-points, 101 empty bands): 11 min on 16 vCPUs (AMD EPYC)."]}}